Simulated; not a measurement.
{"formula": "CuSeF", "space_group": "C2/m", "property": "magnetic ordering temperature, exchange couplings and magnons", "method": {"name": "r²SCAN linear response, with a classical Monte Carlo", "program": "The DFT code and UppASD 6.0.2"}, "notes": ["These values belong to the calculated collinear order, which may well not be the real one, and another order would have others.", "The spins are turned slightly, with all the electrons free to relax, and the energy is mapped on E = −Σ J e·e over pairs of unit vectors, so a positive J favours parallel spins.", "The model leaves out anisotropy, which can hold a collinear order against a small gain.", "The Curie–Weiss temperature is much rougher than an ordering temperature, and can have the wrong sign where couplings compete.", "A coupling's neighbours are the number of such pairs that an atom of its first site has, on average.", "The remaining notes are on the crystal's structure and ground state.", "Without a U, r²SCAN+rVV10 can turn an insulating oxide or halide with moments into a metal."], "caution": "Some of these results are doubtful; see the notes after them.", "values": {"neel_temperature_K": null, "mean_field_temperature_K": null, "curie_weiss_temperature_K": -53, "model_keeps_the_order": false, "magnon_bandwidth_meV": null, "mean_spins_with_what_they_induce_μB": {"Cu": 0.34}, "chief_couplings": [{"pair": "Cu–Cu", "distance_Å": 2.92, "neighbours": 1, "spins": "opposed", "J_meV": -0.05}, {"pair": "Cu–Cu", "distance_Å": 3.19, "neighbours": 2, "spins": "parallel", "J_meV": 1.68}, {"pair": "Cu–Cu", "distance_Å": 3.26, "neighbours": 2, "spins": "parallel", "J_meV": 0.07}, {"pair": "Cu–Cu", "distance_Å": 4.54, "neighbours": 1, "spins": "opposed", "J_meV": 4.28}, {"pair": "Cu–Cu", "distance_Å": 5.55, "neighbours": 2, "spins": "opposed", "J_meV": -2.61}, {"pair": "Cu–Cu", "distance_Å": 5.55, "neighbours": 2, "spins": "parallel", "J_meV": 0.25}, {"pair": "Cu–Cu", "distance_Å": 6.37, "neighbours": 2, "spins": "parallel", "J_meV": -4.9}, {"pair": "Cu–Cu", "distance_Å": 7.83, "neighbours": 2, "spins": "opposed", "J_meV": -2.25}, {"pair": "Cu–Cu", "distance_Å": 9.56, "neighbours": 2, "spins": "parallel", "J_meV": 1.24}, {"pair": "Cu–Cu", "distance_Å": 10.57, "neighbours": 2, "spins": "opposed", "J_meV": -1.94}, {"pair": "Cu–Cu", "distance_Å": 10.57, "neighbours": 3, "spins": "opposed", "J_meV": -0.02}]}, "structure": {"cell": {"a": 10.19, "b": 3.186, "c": 6.666, "beta": 118.82}, "sites": [["Cu", "4i", 0.0908, 0, 0.3851], ["Se", "4i", 0.436, 0, 0.1057], ["F", "4i", 0.3118, 0, 0.4012]], "relaxed_in": "r²SCAN+rVV10", "starting_structure": "a calculated one from the Alexandria database"}, "ground_state": {"method": "r²SCAN+rVV10", "program": "dft", "energy_above_hull_meV_per_atom": 84, "magnetic_order": "antiferromagnetic"}, "notes_on_the_results": {"notes": ["No d or f shell in it has a moment of over 0.25 μB, so the model takes the atoms with the largest moments for its spins. Such moments needn't act as rigid spins, so its temperatures may be far off.", "An oxide or a halide without a gap is often a false metal, whose couplings can be far from the real crystal's.", "In this calculation it is a metal. The moment on Se (0.11 μB) counts as induced, and not as a spin. Induced moments are by Hirshfeld's partitioning.", "All of one atom's couplings add up to: Cu +6.22 meV. In such a sum each counts as positive where it favours this order. The model fades them out between 12 and 24 Å, and each sum is of the faded ones, though the chief couplings are given whole. Couplings that aren't listed change these sums markedly. In the model, parallel spins lie 10.0 meV per spin above this order, with the structure held.", "Cooled in UppASD, the model ends in a spiral or canted state, 6.6 meV per spin below this order. That gain is 67.9% of the cooled state's energy. In that state the Cu–Cu pairs at 4.54 Å that are opposed in this order have a mean cosine of +1.00, and the Cu–Cu pairs at 6.37 Å that are parallel in this order have a mean cosine of −0.96.", "In a classical Monte Carlo (UppASD) the cooled state orders at 36 K, against 75 K in mean field. Since that state isn't the collinear order that was calculated, neither of its temperatures is given as a value. Couplings from small turns may not hold so far from the calculated order, so they suggest only that turning some spins would lower it. In two directions or three the order has next to no stiffness against a slow twist, since its couplings are weak there, or cancel. The Monte Carlo's figure then rests on what little holds the order together, and on the shape of the sample that was simulated, so it isn't given as a value. Whether and where the real crystal orders would also depend on quantum fluctuations and on the anisotropy, which is left out.", "The response is on a k-mesh of 448 points, with a smearing of 0.1 eV.", "A metal's distant couplings converge slowly. In our test on 142 metals of up to 16 atoms, by the force theorem, a k-mesh 1.5 times as fine, with the couplings faded out by 36 Å, changed the mean-field temperature by a median 1%. It changed those stiffnesses and magnon speeds that we would give as values by a median 3%, and one in ten by over 14%, and it reversed the order's stability against small turns in 9 of the metals.", "The remaining notes are on the crystal's structure and ground state.", "DFT often gives a metal weak moments that the real one lacks, so this one's may not be real."]}, "run_times": {"this_property": ["r²SCAN single point (12 atoms, 84 k-points, spin-polarised, light settings): 28 s on 4 vCPUs (AMD EPYC).", "r²SCAN single point with exchange couplings (12 atoms, 448 k-points, spin-polarised): 22 min on 16 vCPUs (Intel Xeon).", "UppASD, classical Heisenberg Monte Carlo temperature scan with the model's ground state (4 spins and 2,428 couplings per cell, supercells of some thousands of spins): 12 min on 2 vCPUs (AMD EPYC).", "Together these used 6.3 vCPU-hours."]}}